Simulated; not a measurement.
{"formula": "C3H4AgN3", "space_group": "Pna2_1", "property": "relaxed structure and formation energy", "method": {"name": "r²SCAN+rVV10", "program": "dft", "known_error": "On molecular and organic crystals with hydrogen in our tests, none with a Hubbard U, it put 14 formation energies 0.1 eV per atom below their measured enthalpies, and made volumes 5% too small, on average. Its competing phases and elements may have used one too. Put on one zero, their energies agreed within 0.13 meV per atom in nine of ten, but about one magnetic run in fifty ended in another state."}, "notes": ["The hull is built from a list of measured and predicted phases of these elements, in the same method. Most of those were relaxed by a learned potential and then loosely by DFT, which in a few left the potential's cell as it was.", "In our tests the cohesive energies of 22 transition metals missed by 0.4 eV per atom on average, and a compound carries its elements' errors in proportion.", "The formation energy leaves out zero-point energy, which matters with so much hydrogen.", "An organic compound can lie far above the hull and still keep, since its bonds change only over high barriers.", "The groups are judged by their atoms' distances, and leave out bonds to metals.", "A label such as C1 counts that element's sites, in the structure's order.", "The formation energy is relative to fcc Ag, graphite, N₂ molecules and H₂ molecules.", "Our list of phases has no other structure of this formula, so none was compared.", "The gap in r²SCAN+rVV10 is typically 20 to 30% too narrow, by our tests."], "values": {"formation_energy_eV_per_atom": 0.019, "energy_above_hull_meV_per_atom": 216, "cohesive_energy_eV_per_atom": 4.53, "band_gap_eV": 3.97, "gap_is_direct": true, "least_direct_gap_eV": 3.97, "density_g_per_cm3": 2.94, "volume_Å3_per_atom": 9.75, "magnetic_order": "none", "covalent_groups_of_non_metals_per_formula_unit": {"C3H4N3": 1}, "dimensions_of_bonding": 3, "is_polar": true, "nearest_neighbours_Å": {"C–H": 1.08, "C–N": 1.32, "Ag–N": 2.21}, "neighbours": {"Ag": "3 N (1 at 2.21, 1 at 2.23 and 1 at 2.24 Å) [AgN₃ trigonal plane]", "C1": "3 H at 1.09 Å and 1 C at 1.48 Å", "C2": "2 N at 1.33 and 1.35 Å and 1 C at 1.48 Å", "C3": "1 H at 1.08 Å and 2 N at 1.32 and 1.34 Å (N–C–N 113°)", "N1 and N2": "1 C at 1.32 to 1.33 Å, 1 N at 1.37 Å (C–N–N 106°) and 1 Ag at 2.21 to 2.23 Å", "N3": "2 C at 1.34 and 1.35 Å (103° apart) and 1 Ag at 2.24 Å", "H1, H2, H3 and H4": "1 C at 1.08 to 1.09 Å"}, "shortest_distances_of_other_pairs_Å": {"Ag–Ag": 3.5}, "lowest_mixture_of_other_formulas": [{"formula": "C3H6N6", "space_group": "P2_1/c", "share_of_atoms": 0.568, "formation_energy_eV_per_atom": -0.23}, {"formula": "NH3", "space_group": "P2_13", "share_of_atoms": 0.182, "formation_energy_eV_per_atom": -0.365, "structure_is_from": "the Materials Project"}, {"formula": "C", "share_of_atoms": 0.159}, {"formula": "Ag", "share_of_atoms": 0.091}], "energy_above_that_mixture_meV_per_atom": 216}, "measured": ["Measured at an unlisted temperature: a = 11.112 Å, b = 10.948 Å and c = 3.819 Å (Zhang et al., Crystal Growth & Design, 2011; COD 4500334). The relaxed volume is 7.7% smaller. In the measured cell, the relaxed fractional coordinates put every atom but H within 0.11 Å of its measured place, and every H within 0.40 Å. A measured place of H is often rough, above all where it was found with X-rays, which hardly see H and put it too near the atom that it is bonded to.", "Measured: volume 10.56 Å³/atom (293 K, diffraction)."], "structure": {"cell": {"a": 11.099, "b": 11.024, "c": 3.505}, "sites": [["Ag", "4a", 0.1149, 0.0998, 0], ["C", "4a", 0.0702, 0.6379, 0.345], ["C", "4a", 0.1316, 0.7443, 0.5128], ["C", "4a", 0.236, 0.3598, 0.2431], ["N", "4a", 0.0765, 0.8478, 0.5953], ["N", "4a", 0.1627, 0.9233, 0.7435], ["N", "4a", 0.25, 0.7473, 0.6023], ["H", "4a", 0.014, 0.3334, 0.7122], ["H", "4a", 0.0494, 0.5699, 0.5627], ["H", "4a", 0.1284, 0.5954, 0.1331], ["H", "4a", 0.1518, 0.3954, 0.347]], "relaxed_in": "r²SCAN+rVV10", "before_relaxation": {"source": "a measured one from the Crystallography Open Database", "space_group": "Pna2_1", "cell": {"a": 11.112, "b": 10.948, "c": 3.819}, "sites": [["Ag", "4a", 0.1177, 0.0961, 0], ["C", "4a", 0.0648, 0.64, 0.3301], ["C", "4a", 0.1274, 0.7445, 0.5051], ["C", "4a", 0.2413, 0.3525, 0.252], ["N", "4a", 0.0735, 0.8468, 0.588], ["N", "4a", 0.1601, 0.9187, 0.7517], ["N", "4a", 0.2444, 0.7421, 0.6002], ["H", "4a", 0.0174, 0.3383, 0.7851], ["H", "4a", 0.0674, 0.5697, 0.4799], ["H", "4a", 0.1044, 0.6217, 0.1129], ["H", "4a", 0.1689, 0.379, 0.3474]]}}, "notes_on_the_results": {"notes": ["DFT reaches this structure both by itself and after a learned potential has taken the relaxation's first steps. No distortion of lower symmetry was looked for, except any that an order of spins or orbitals brings, so the crystal may be unstable against one.", "Its volume ends 8% smaller and its cell's c ends 8% shorter than in the measured structure from which it began.", "The relaxed crystal is itself among the listed phases, and the Materials Project or the COD lists a sample in its space group.", "No moments survive from a start with parallel spins.", "The band gap is direct, at Γ. The valence bands are as high at a point near k = (0, 0, 0.18), to within 0.01 eV. Here k is in the reciprocal axes of the conventional cell."]}, "run_times": {"relaxation_and_ground_state": ["The learned potential PET-MAD, first guess at the structure, which DFT may not use (44 atoms): 21 s on 4 vCPUs (AMD EPYC).", "r²SCAN+rVV10 single point, 3 runs (44 atoms): from 16 s (20 k-points, spin-polarised) to 23 s (108 k-points) on 16 vCPUs (AMD EPYC), summing to 56 s.", "r²SCAN+rVV10 relaxation, 4 runs (44 atoms): from 10 s (24 k-points, 2 steps) to 26 s (20 k-points, 11 steps) on 16 vCPUs (AMD EPYC), summing to 65 s.", "r²SCAN+rVV10 single point with band energies, 2 runs (44 atoms, 24 k-points): 19 s (bands at 26 k-points) and 22 s (bands at 63 k-points) on 16 vCPUs (AMD EPYC).", "Together these used 45 vCPU-minutes."]}}